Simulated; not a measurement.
{"formula": "VS2", "space_group": "P-3m1", "property": "surface energy and work function", "of": {"face": "(0 0 0 1)", "termination": "S, with V at 1.42 Å beneath it as cut"}, "method": {"name": "r²SCAN+rVV10 on a slab", "program": "dft", "known_error": "In our r²SCAN tests on four faces of Fe and Ni, work functions were 0.25 to 1.0 eV too low, and Fe's mean surface energy matched measurement; other magnets' are untested."}, "notes": ["The slab was started in the crystal's magnetic order, and no other was tried at the face.", "The surface stress is rough: in our test on one face of a metal, it went from 0.8 to 1.9 N/m with the mesh and the thickness.", "Layers, chains or molecules can stay where the learned potential left them, with forces under the limit, so the outer atoms' moves are unsure.", "The moments are sizes, for each element's outermost atoms, however deep those lie. Each is within a sphere whose radius is about 0.4 of its atom's shortest bond, so a change in that bond at the face changes the value by that alone.", "The cut breaks no bond between nearest neighbours.", "The slab is bare and stoichiometric. A learned potential (PET-OMat) chose its cut and starting positions, from which r²SCAN+rVV10 relaxed it. A reconstruction may have been missed, and no other thickness was tried.", "The remaining notes are on the crystal's structure and ground state.", "A real form can lie above another if it is made at high pressure or temperature. DFT can also misrank two forms, as r²SCAN puts rutile above anatase, and hcp Co above bcc.", "r²SCAN+rVV10 can give a metal moments that are too large, or that the real one lacks, and can choose the wrong order."], "caution": "The crystal's structure or ground state is in some doubt; see the notes after the results.", "values": {"surface_energy_J_per_m2": 0.2, "cleavage_energy_meV_per_A2": 25.1, "work_function_eV": 5.76, "tensile_surface_stress_averaged_over_directions_N_per_m": 0.2, "outer_atoms_move_out_from_slab_middle_A": {"S": 0.01}, "moment_within_spheres_of_topmost_atoms_μB": {"V": 1.05}, "their_moment_within_spheres_in_the_crystal_μB": {"V": 1.04}}, "structure": {"cell": {"a": 3.257, "c": 5.746}, "sites": [["V", "1a", 0, 0, 0], ["S", "2d", "1/3", "2/3", 0.2472]], "relaxed_in": "r²SCAN+rVV10", "starting_structure": "a calculated one from the Materials Project", "slab": {"atoms": 9, "thickness_A": 17.2, "surface_cell": {"a": 3.26, "b": 3.26, "gamma": 120.0}}}, "ground_state": {"method": "r²SCAN+rVV10", "program": "dft", "energy_above_hull_meV_per_atom": 27, "magnetic_order": "ferromagnetic", "kind_of_order_is_decided_in_this_method": false}, "notes_on_the_results": {"notes": ["The remaining notes are on the crystal's structure and ground state.", "Another structure of this formula, one from the Materials Project in space group P6_3/mmc, lies 13 meV per atom below the crystal.", "The magnetic order is undecided, since the lowest states are too close to rank with confidence.", "The V ions lie on a symmetry axis and, by a rough count from the net moment, may have their d level partly filled, and no run started from a Jahn–Teller distortion that alternates from ion to ion. So r²SCAN+rVV10 could have missed a gap that needs such a distortion, or an order of the orbitals or charges.", "The ground state's bands, in r²SCAN+rVV10, touch or overlap only slightly, and that functional can close a real gap."]}, "run_times": {"this_property": ["The learned potential PET-OMat, first guess at the structure, which DFT may not use (3 atoms): 8 s on 4 vCPUs (Intel Xeon).", "The learned potential PET-OMat, screening and relaxations of candidate slabs, 3 runs (at most 96 atoms): from 24 s (1 face) to 51 s (12 faces) on 16 vCPUs (AMD EPYC), summing to 1.9 min.", "r²SCAN+rVV10 relaxation in a fixed cell, 3 runs (spin-polarised, cell with vacuum): from 15 s (9 atoms, 144 k-points, 3 steps) to 6.2 min (21 atoms, 48 k-points, 6 steps) on 16 vCPUs, summing to 9.0 min.", "r²SCAN+rVV10 single point, 5 runs (spin-polarised): from 12 s (9 atoms, 289 k-points, cell with vacuum) to 91 s (21 atoms, 102 k-points, cell with vacuum) on 16 vCPUs, summing to 4.5 min.", "r²SCAN+rVV10 single point (3 atoms, 3,468 k-points, spin-polarised): 14 s on 4 vCPUs (AMD EPYC).", "Together these used 4.1 vCPU-hours.", "These runs were for 3 cuts of its faces together."]}}